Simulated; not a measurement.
{"formula": "CsLi3Sn4Br12", "space_group": "Im-3", "property": "Bader charges", "method": {"name": "r²SCAN+rVV10, with Bader's analysis of the density", "program": "our DFT code", "known_error": "In our tests on over 100 crystals, our DFT code's and VASP's mean charges of an element differed by 0.01 e in the median, and by about 0.3 e at most, in perchlorates, where our DFT code's match a calculation with all the electrons."}, "notes": ["A Bader charge is not an oxidation state: in a salt it's usually smaller, and in an alloy it also counts how the atoms share the space.", "Our own script averages the atoms' charges, and gives any maximum of the density on a bond between two like atoms of a non-metal or metalloid to those atoms.", "The values leave out spin–orbit coupling.", "The remaining notes are on the crystal's structure and ground state.", "The gap of a halide in r²SCAN+rVV10 is typically 25 to 35% too narrow, by our tests.", "With spin–orbit coupling a gap in r²SCAN+rVV10 is usually too narrow, so it needn't be nearer the real one than the gap without."], "structure": {"cell": {"a": 10.847}, "sites": [["Cs", "2a", 0, 0, 0], ["Li", "6b", 0, 0.5, 0.5], ["Sn", "8c", 0.25, 0.25, 0.25], ["Br", "24g", 0, 0.1698, 0.3201]], "relaxed_in": "r²SCAN+rVV10", "starting_structure": "a calculated one from the Alexandria database"}, "values": {"mean_charges_e": {"Cs": 0.86, "Li": 0.92, "Sn": 1.21, "Br": -0.7}, "mean_basin_volumes_Å3": {"Cs": 39.2, "Li": 4.7, "Sn": 23.0, "Br": 40.9}}, "ground_state": {"method": "r²SCAN+rVV10", "program": "our DFT code", "energy_above_hull_meV_per_atom": 75, "magnetic_order": "none"}, "run_times": {"this_property": ["Our DFT code, r²SCAN+rVV10 single point with Bader charges (20 atoms, 4×4×4 k-mesh): 34 s on 4 vCPUs (Intel Xeon)."]}}